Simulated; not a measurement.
{"formula": "RbKUCl6", "space_group": "P-31c", "property": "effective masses", "method": {"name": "r²SCAN+U without spin–orbit coupling or phonons, as the bare bands' conductivity masses, averaged over each edge's carriers at 300 K", "program": "The DFT code and BoltzTraP2 26.3.1"}, "notes": ["A carrier's mass is the harmonic mean over directions.", "The distance to the next band is the least at one k-point, among the states within 0.1 eV of the edge.", "A density-of-states mass is that of one band with both spins which would hold as many carriers.", "The moments are held in their order, which a real crystal may have lost at 300 K. Another order, even of nearly the same energy, can halve or double a heavy mass.", "Values are capped at 50 mₑ. A heavier mass is only rough, and the interpolation's noise can make it far too light.", "These masses can depend strongly on the U, and with the same U two codes differed by a quarter in one of our tests. Real carriers in such a crystal may hop as small polarons, which are left out.", "In reality an actinide's 5f bands are much changed by spin–orbit coupling and by correlation, which are left out, so the figures for any edge that is made of them are only a rough guide.", "The remaining notes are on the crystal's structure and ground state.", "The ground state's moments on uranium are the spins alone, without the orbital moments that spin–orbit coupling brings. The real moments on uranium, and their order, may be quite different, or they may vanish.", "In our tests on UO₂, CeO₂ and CeF₃, the gap in r²SCAN+U was about 1 to 3 eV too narrow (against the measured gaps in Chen and Kaltsoyannis, J. Phys. Chem. C 126, 11426, 2022; Lukens et al., Chemical Science, 2023; and Itoh et al., Journal of Luminescence, 2009).", "With spin–orbit coupling a gap in r²SCAN+U is usually too narrow, so it needn't be nearer the real one than the gap without.", "r²SCAN+U can choose the wrong magnetic order, or give one to a crystal that really has none."], "caution": "Some of these results are doubtful; see the notes after them.", "structure": {"cell": {"a": 7.698, "c": 12.971}, "sites": [["Rb", "2b", 0, 0, 0], ["K", "2c", "1/3", "2/3", 0.25], ["U", "2d", "2/3", "1/3", 0.25], ["Cl", "12i", 0.0486, 0.3904, 0.6329]], "relaxed_in": "r²SCAN+U (U = 1 eV on uranium)", "starting_structure": "a calculated one from the Alexandria database"}, "values": {"electron_mass_mₑ": "over 50", "electron_density_of_states_mass_mₑ": 21, "effective_density_of_conduction_states_at_300_K_per_cm3": 2.4e+21, "conduction_bottom_at": "M", "distance_to_the_next_conduction_band_of_its_spin_eV": 0.0, "distance_to_the_conduction_bottom_of_the_other_spin_eV": 0.9, "hole_mass_mₑ": "over 50", "hole_masses_by_direction_mₑ": {"in the ab plane": "over 50", "along c": "over 50"}, "hole_density_of_states_mass_mₑ": 18, "effective_density_of_valence_states_at_300_K_per_cm3": 2e+21, "valence_top_at": "M", "distance_to_the_next_valence_band_of_its_spin_eV": 0.0, "distance_to_the_valence_top_of_the_other_spin_eV": 1.53}, "ground_state": {"method": "r²SCAN+U", "program": "dft", "energy_above_hull_meV_per_atom": 16, "magnetic_order": "ferromagnetic", "kind_of_order_is_decided_in_this_method": false}, "notes_on_the_results": {"notes": ["Electrons, whose edge lies at M: 160 mₑ in all directions. Their density-of-states mass, that of one band with both spins which would hold as many carriers as all their valleys do, is 20.8 mₑ. At the edge's own wavevector, the next band of its spin lies 0.03 eV higher. Among the states within 0.1 eV of the edge, that vertical distance falls to zero. The other spin's edge lies about 0.90 eV higher.", "Holes, whose edge lies at M: 110 mₑ in the ab plane and 350 along c, with a harmonic mean of 140. Their density-of-states mass, that of one band with both spins which would hold as many carriers as all their valleys do, is 18.4 mₑ. At the edge's own wavevector, the next band of its spin lies 0.01 eV lower. Among the states within 0.1 eV of the edge, that vertical distance falls to zero. The other spin's edge lies about 1.53 eV lower.", "The gap of these bands, 1.93 eV, is well under HSE06's, 3.33, so their edges may be other states than the real ones, or have other shapes.", "The remaining notes are on the crystal's structure and ground state.", "The magnetic order is undecided, since the lowest states are too close to rank with confidence. The spins lie 7.7 Å or more apart and hardly couple, so they would be paramagnetic at all but the lowest temperatures."], "on_the_method": {"known_error": "We have no test on magnets or on bands as narrow as its electrons' and holes', whose masses depend strongly on the functional and the U, and whose real carriers often hop as small polarons."}}, "run_times": {"this_property": ["r²SCAN+U single point with band energies, 4 runs (18 atoms, 75 k-points, spin-polarised): from 33 s (bands at 28 k-points) to 4.1 min (bands at 320 k-points) on 16 vCPUs (Intel Xeon), summing to 8.2 min.", "BoltzTraP2, band interpolation and Boltzmann transport (18 atoms, 8 bands, 18 irreducible k-points): 3 s on 4 vCPUs (Intel Xeon).", "Together these used 2.2 vCPU-hours."]}}